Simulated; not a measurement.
{"formula": "CsPdPaTe3", "space_group": "P2_1/m", "property": "magnetic ground state among collinear orders", "method": {"name": "r²SCAN+rVV10", "program": "dft", "known_error": "On compounds of Ce, Yb and the actinides in our tests, it told rightly whether a magnet has a net moment or is an antiferromagnet in 29 of 41, and gave moments to 30 of 43 that have no magnetic order. Its competing phases and elements may have used any of our builds. Put on one zero, their energies agreed within 0.13 meV per atom in nine of ten, but about one magnetic run in fifty ended in another state."}, "notes": ["The moments are spins alone, and a site's is that within a sphere whose radius is about 0.4 of its atom's shortest bond.", "The values with spin–orbit coupling rest on a further run, with no atom moved and the spins started along c. All the others leave it out.", "The polarisation is averaged over about 0.1 eV.", "Few compounds of Pa have been made, so a missing competing phase is likelier than usual.", "A partly filled 5f shell has several states in r²SCAN, and a calculation can end in one that is up to 0.1 eV per atom above the lowest, with another gap and another ranking of the magnetic orders. In our tests, r²SCAN's volumes for metals with moments on uranium, plutonium or americium ran from 6% too small to 15% too large.", "DFT can miss strong correlation in the 5f bands of protactinium, so the real states at the Fermi level may be quite different."], "caution": "Some of these results are doubtful; see the notes after them.", "values": {"magnetic_order": "ferromagnetic", "kind_of_order_is_decided_in_this_method": false, "net_moment_μB_per_formula_unit": 0.22, "magnetisation_T": 0.012, "site_moments_μB": {"Pd": -0.04, "Pa": [0.33, 0.25]}, "spin_polarisation_at_fermi_level_percent": 85, "with_spin_orbit": {"sizes_of_spin_moments_μB": {"Pa": 0.14}, "net_spin_moment_μB_per_formula_unit": 0.1}, "without_it_on_the_same_k_points": {"sizes_of_spin_moments_μB": {"Pa": 0.22}, "net_spin_moment_μB_per_formula_unit": 0.13}, "list_of_orders": [{"order": "spins opposed in half of the Pa–Pa pairs at 4.29 Å, 1/4 at 4.67 Å, 1/4 at 7.44 Å and 3/4 at 8.56 Å", "energy_meV_per_magnetic_atom": -4.0}, {"order": "spins opposed in none of the Pa–Pa pairs at 4.29 Å, none at 4.67 Å, all at 7.44 Å and all at 8.56 Å (0.4 μB on Pa)", "energy_meV_per_magnetic_atom": -1.3}, {"order": "spins opposed in none of the Pa–Pa pairs at 4.29 Å, none at 4.67 Å, all at 7.44 Å and none at 8.56 Å", "energy_meV_per_magnetic_atom": -1.0}, {"order": "parallel spins", "energy_meV_per_magnetic_atom": 0}, {"order": "spins opposed in all of the Pa–Pa pairs at 4.29 Å, half at 4.67 Å, half at 7.44 Å and half at 8.56 Å", "energy_meV_per_magnetic_atom": 16.1}]}, "structure": {"cell": {"a": 10.038, "b": 4.295, "c": 10.885, "beta": 115.61}, "sites": [["Cs", "2e", 0.2372, 0.25, 0.2658], ["Pd", "2e", 0.0961, 0.25, 0.6167], ["Pa", "2e", 0.7027, 0.25, 0.17], ["Te", "2e", 0.106, 0.25, 0.8697], ["Te", "2e", 0.5307, 0.25, 0.853], ["Te", "2e", 0.7921, 0.25, 0.4634]], "relaxed_in": "r²SCAN+rVV10", "starting_structure": "a calculated one from the Alexandria database"}, "ground_state": {"method": "r²SCAN+rVV10", "program": "dft", "energy_above_hull_meV_per_atom": 9}, "notes_on_the_results": {"notes": ["By their coarse meshes of k-points, the list's energies can be several meV off.", "The moments on protactinium are the spins alone, without the orbital moment, which opposes the spin and is usually as large or larger. The real moments on protactinium, and their order, may be quite different, and in many such metals they vanish.", "The magnetic order is undecided, since the lowest states are too close to rank with confidence. The values are for one of them. DFT often gives a metal weak moments that the real one lacks, so this one's may not be real.", "This is the lowest state found from 11 collinear starts. The list's distances and energies, per Pa, are from rougher runs with fewer k-points, on the structure to which parallel spins first relaxed. With the two compared states relaxed and with the full k-points, the best other state lies 1.8 meV per Pa higher. The list leaves out further states, from +0.1 up.", "Parallel spins gain 6.3 meV per Pa by a distortion that changes the crystal's symmetry, to which an opposed order led, and the comparison allows for that. Much of that gain may come from another filling of the f orbitals, and not from the atoms' moves.", "A distortion to a lower symmetry shifts atoms by up to 0.02 Å, which is averaged out in the structure that is given.", "Its states at the Fermi level have no value with spin–orbit coupling, since the ground state and the further runs with it and without it don't all have the same net moment, which may or may not be the coupling's doing."]}}